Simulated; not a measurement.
{"formula": "Y2Au4Ga3Al", "space_group": "P-4m2", "property": "Mössbauer parameters", "of": {"nucleus": "197Au"}, "method": {"name": "r²SCAN", "program": "dft", "known_error": "Those of linear gold(I) were 11 to 38% too small, and those of square-planar gold(III) up to 1.9 mm/s off, most of all where the measured one is near zero."}, "notes": ["Spin–orbit coupling is left out, which can move the gradients at and beside Au. In our tests it moved some heavy elements' by next to nothing, and Bi's in Bi₂Se₃ by over half.", "The line was fitted to shifts from −1.47 to +2.45 mm/s, so one outside that range may be further off."], "structure": {"cell": {"a": 4.277, "c": 10.676}, "sites": [["Y", "2g", 0, 0.5, 0.2454], ["Au", "1a", 0, 0, 0], ["Au", "1b", 0.5, 0.5, 0], ["Au", "2g", 0, 0.5, 0.6336], ["Ga", "1c", 0.5, 0.5, 0.5], ["Ga", "2g", 0, 0.5, 0.8643], ["Al", "1d", 0, 0, 0.5]], "relaxed_in": "r²SCAN", "starting_structure": "a calculated one from the Alexandria database"}, "values": {"sites": {"Au1": {"isomer_shift_mm_per_s": null, "quadrupole_splitting_mm_per_s": -0.72, "Vzz_1e21_V_per_m2": -6.79, "asymmetry": 0, "Vzz_axis": "along c"}, "Au2": {"isomer_shift_mm_per_s": null, "quadrupole_splitting_mm_per_s": -0.69, "Vzz_1e21_V_per_m2": -6.54, "asymmetry": 0, "Vzz_axis": "along c"}, "Au3": {"isomer_shift_mm_per_s": null, "quadrupole_splitting_mm_per_s": 0.32, "Vzz_1e21_V_per_m2": 3.04, "asymmetry": 0.05, "Vzz_axis": "along c (towards a neighbouring Ga)"}}}, "ground_state": {"method": "r²SCAN", "program": "dft", "energy_above_hull_meV_per_atom": 1, "magnetic_order": "none"}, "notes_on_the_results": {"notes": ["The parameters are for atoms at rest. Velocities are for the γ ray of 77.3 keV. The splitting has the sign of eQVzz, for the ground level's tabulated quadrupole moment Q of +547 mb (Stone, IAEA, INDC(NDS)-0833, 2021). A site's number counts its element's sites in the structure's order.", "At Au1 the isomer shift comes out as +2.86 mm/s.", "At Au2 the isomer shift comes out as +2.89 mm/s.", "At Au3 the isomer shift comes out as +4.86 mm/s.", "By Löwdin's projections in the DFT code, Au1's d orbitals hold 9.59 electrons, and dxy + dx²−y² − (dxz + dyz)/2 − dz² is +0.03, with z along the axis of Vzz; Au2's d orbitals hold 9.59 electrons, and dxy + dx²−y² − (dxz + dyz)/2 − dz² is +0.03, with z along the axis of Vzz; Au3's d orbitals hold 9.53 electrons, and dxy + dx²−y² − (dxz + dyz)/2 − dz² is 0.00, with z along the axis of Vzz. These counts move charge from anions to cations, so they compare only between sites with like neighbours, and to about 0.03 electron. A positive imbalance makes Vzz more positive, but uneven p orbitals, which aren't counted, often outweigh it.", "The isomer shift is against a source in Pt, from the density at the nucleus by a straight line that is fitted to the measured shifts of 12 sites. It misses those by nearly a fifth of their range, so the shift isn't given as a value."]}, "run_times": {"this_property": ["r²SCAN single point with electric field gradients (10 atoms, 1,960 k-points): 2.6 min on 4 vCPUs (Intel Xeon).", "r²SCAN single point with electric field gradients on a coarser k-mesh as a check (10 atoms, 968 k-points): 38 s on 4 vCPUs (Intel Xeon).", "r²SCAN single point (10 atoms, 432 k-points): 36 s on 4 vCPUs (AMD EPYC).", "Together these used 15 vCPU-minutes."]}}